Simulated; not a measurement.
{"formula": "Ba2YCu3O6", "space_group": "P4/mmm", "property": "lattice thermal conductivity", "of": {"temperature_K": 300}, "method": {"name": "the phonons' Boltzmann equation with three-phonon, four-phonon and isotope scattering but none by spins, and wave-like tunnelling between branches, on forces from r²SCAN", "program": "The DFT code, phono3py 4.13 and FourPhonon 1.3, with our own scripts for the force constants", "known_error": "In our test of r²SCAN near 300 K on 44 crystals that are bonded in three dimensions, it lay typically 13% above single crystals' measured values and 50% above polycrystals', and one in ten was off by a factor of 2. None of those was a metal or a magnet, or held hydrogen."}, "notes": ["The crystal is taken as perfectly ordered, and any mixing of its elements on one kind of site, as in a solid solution, would usually lower the conductivity, and greatly if their masses differ widely.", "The conductivity is a mean over directions, for the perfect lattice as it is at 0 K, whether or not that survives to this temperature.", "The force constants were fitted to the forces in 40 randomly displaced supercells, without the long-range forces of Born charges, for which the crystal's gap in r²SCAN is too narrow.", "The forces are those of the antiferromagnetic state that was calculated, at 0 K. Heat that the spins carry is left out, and so is their scattering of phonons. That scattering would lower the lattice's part, above all where the spins are disordered. In our test at 300 K, MnF₂, MnO and MnTe, and NiO and Fe₂O₃ with a U, came out at 0.7 to 1.4 times their measured conductivities, but Cr₂O₃ at 3.4 times.", "The strongest bonds set the cubic forces' share, which says little of a loosely held atom.", "The carriers' medians are weighted by the heat that each mode carries, and that of the free path needn't be the product of the other two. These medians follow whichever modes still carry the heat, so more scattering can raise them.", "The carriers' speed along a direction is only its part that way, and the figures that name no direction are of the mean.", "Branches are counted from the lowest at each wavevector.", "The phonons' mesh has 845 wavevectors, and a listed mode's share of the heat is that of all its equivalent wavevectors together. The modes nearest Γ also stand for the longer waves that the mesh misses, so their shares, and those of the lowest frequencies, depend on the mesh.", "Tunnelling between branches is in the conductivity, and is left out of the shares of the heat and of the medians.", "The grains' walls are taken to scatter every phonon. The values by axis within one grain have the bulk crystal's tunnelling.", "An element's sites are numbered in the order in which the structure lists them.", "The heat capacity and the diffusivity too are the vibrations' alone.", "Wavevectors q are in the reciprocal axes of the conventional cell.", "The remaining notes are on the crystal's structure and ground state.", "r²SCAN can choose the wrong magnetic order, or give one to a crystal that really has none."], "caution": "The crystal's structure or ground state is in some doubt; see the notes after the results.", "structure": {"cell": {"a": 3.846, "c": 11.898}, "sites": [["Ba", "2g", 0, 0, 0.3061], ["Y", "1a", 0, 0, 0], ["Cu", "1d", 0.5, 0.5, 0.5], ["Cu", "2h", 0.5, 0.5, 0.1352], ["O", "2h", 0.5, 0.5, 0.3489], ["O", "4i", 0, 0.5, 0.1205]], "relaxed_in": "r²SCAN", "starting_structure": "a calculated one from the Materials Project"}, "values": {"conductivity_W_per_m_K": 4.1, "conductivity_by_axis_W_per_m_K": {"a": 5.3, "b": 5.3, "c": 1.6}, "isotopically_pure_conductivity_W_per_m_K": 4.1, "conductivity_in_100_nm_grains_W_per_m_K": 3.2, "conductivity_by_axis_within_one_100_nm_grain_W_per_m_K": {"a": 4.2, "b": 4.2, "c": 1.1}, "frequency_below_which_heat_is_carried_in_100_nm_grains_cm-1": {"50%": 97, "90%": 306}, "percent_of_heat_by_the_lowest_three_branches_in_100_nm_grains": 36, "lattice_thermal_diffusivity_mm2_per_s": 1.7, "isochoric_heat_capacity_MJ_per_m3_K": 2.4, "heat_carriers": {"median_free_path_nm": 9.6, "median_speed_km_per_s": 2.4, "median_lifetime_ps": 5.5, "percent_of_heat_capacity_that_carries_half_the_heat": 2.7}, "heat_carriers_along_the_best_direction": {"median_speed_km_per_s": 2.0, "median_lifetime_ps": 4.9, "percent_of_heat_capacity_that_carries_half_the_heat": 2.2}, "heat_carriers_along_the_worst_direction": {"median_speed_km_per_s": 1.9, "median_lifetime_ps": 23, "percent_of_heat_capacity_that_carries_half_the_heat": 0.12}, "frequency_below_which_heat_is_carried_cm-1": {"50%": 71, "90%": 267}, "percent_of_heat_by_frequency_cm-1": {"0 to 50": 39, "50 to 100": 22, "100 to 150": 11, "150 to 200": 8, "200 to 250": 8, "250 to 300": 4, "300 to 350": 2, "350 to 400": 1, "400 to 450": 0, "over 450": 5}, "percent_of_heat_by_branch": {"1": 15, "2": 18, "3": 15, "4": 5, "5": 5, "6": 4, "7 to 36": 38}, "modes_that_carry_the_most_heat": [{"branch": 3, "at": "q = (1/13, 0, 1/5)", "equivalent_wavevectors": 8, "frequency_cm-1": 43, "speed_km_per_s": 5.1, "lifetime_ps": 21, "percent_of_heat": 5.1}, {"branch": 3, "at": "q = (1/13, 0, 0)", "equivalent_wavevectors": 4, "frequency_cm-1": 40, "speed_km_per_s": 5.4, "lifetime_ps": 27, "percent_of_heat": 4.6}, {"branch": 2, "at": "q = (1/13, 0, 1/5)", "equivalent_wavevectors": 8, "frequency_cm-1": 27, "speed_km_per_s": 3.2, "lifetime_ps": 33, "percent_of_heat": 3.2}, {"branch": 2, "at": "q = (1/13, 0, 0)", "equivalent_wavevectors": 4, "frequency_cm-1": 24, "speed_km_per_s": 3.4, "lifetime_ps": 44, "percent_of_heat": 3.0}, {"branch": 3, "at": "q = (0, 0, 1/5)", "equivalent_wavevectors": 2, "frequency_cm-1": 23, "speed_km_per_s": 3.9, "lifetime_ps": 55, "percent_of_heat": 2.0}, {"branch": 1, "at": "q = (1/13, 0, 1/5)", "equivalent_wavevectors": 8, "frequency_cm-1": 22, "speed_km_per_s": 2.2, "lifetime_ps": 38, "percent_of_heat": 1.7}, {"branch": 2, "at": "q = (1/13, 1/13, 1/5)", "equivalent_wavevectors": 8, "frequency_cm-1": 32, "speed_km_per_s": 3.0, "lifetime_ps": 23, "percent_of_heat": 1.6}, {"branch": 1, "at": "q = (1/13, 0, 0)", "equivalent_wavevectors": 4, "frequency_cm-1": 15, "speed_km_per_s": 2.3, "lifetime_ps": 52, "percent_of_heat": 1.6}], "heat_capacity_weighted_anharmonic_linewidth_percent_of_frequency": 3.2, "cubic_forces_at_classical_thermal_displacements_percent_of_harmonic": 20, "four_phonon_percent_of_heat_carrying_phonons_scattering": 10, "tunnelling_percent_of_conductivity": 7}, "ground_state": {"method": "r²SCAN", "program": "dft", "energy_above_hull_meV_per_atom": 0, "magnetic_order": "antiferromagnetic"}, "notes_on_the_results": {"notes": ["The conductivity would be 13% higher without four-phonon scattering, and unchanged in the relaxation-time approximation.", "Our own correction for the longest sound waves, which phono3py's mesh samples poorly, gives 10% of the conductivity.", "Tunnelling isn't calculated again for the mean values without four-phonon scattering, with one isotope of each element and in grains, but is held at 0.30 W/(m K).", "By the fitted force constants, the lowest optical mode at Γ is 52 cm⁻¹, moving the atoms mostly perpendicular to c, with 84% of its kinetic energy on Ba and 10% on O; and the lowest mode of the waves that double the cell, at Z, is 24 cm⁻¹, moving the atoms mostly perpendicular to c, with 40% of its kinetic energy on Ba, 24% on Cu (24% on Cu2), 18% on Y and 17% on O (12% on O2). Under 40 cm⁻¹ the fit can be off by tens of cm⁻¹, and can hide a weak instability.", "A separate calculation of its harmonic spectrum, by frozen waves, found no imaginary mode at its own wavevectors.", "The remaining notes are on the crystal's structure and ground state.", "One compound that might be among its lowest competing phases, Ba₁₄Y₇Cu₂₀O₄₂ (from the Materials Project, space group P1, with 83 atoms in its primitive cell), went uncalculated, so the energy above the hull may be too low.", "Without a U, the gap in r²SCAN of a compound with moments on an open d shell can be several times too narrow."]}, "run_times": {"this_property": ["Drawing of randomly displaced supercells: 2 s on 4 vCPUs (AMD EPYC).", "r²SCAN single point, 44 runs (spin-polarised): from 60 s (72 atoms, 16 k-points) to 11 min (120 atoms, 3×3×3 k-mesh) on 16 vCPUs, summing to 2.5 h.", "phono3py and FourPhonon, phonon Boltzmann transport with three-phonon scattering and randomly sampled four-phonon processes, after a fit of force constants to given forces (12 atoms, 845 three-phonon q-points): 3.4 min on 16 vCPUs (AMD EPYC).", "Together these used 42 vCPU-hours."]}}